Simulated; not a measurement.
{"formula": "Y4Ru3Pd", "space_group": "P4/mmm", "property": "optical response and colour of a metal", "method": {"name": "r²SCAN", "program": "dft", "known_error": "In our tests on 21 metals, its reflectance near 633 nm missed the measured one by 4 percentage points in the median, but by 19 to 28 in copper, TiN and AuAl₂, and in an earlier test by 38 in VN."}, "notes": ["The spectrum is that of independent particles, without local fields or spin–orbit coupling. The free electrons' damping isn't calculated, but taken as 0.1 eV. The transitions between bands are smeared by 0.1 eV, and their lifetimes, which would smooth peaks and dips, are left out.", "A reflectance is a flat surface's at normal incidence, and the colour is that of its mirror reflection in daylight. They and ε are means over polarisations. The film is free-standing and has that mean ε, and the sunlight is AM1.5G. The sphere is far smaller than the wavelength, and a value for a range is a mean over photon energy.", "The lowest plasmon is taken as the first energy at which ε₁ rises through zero with an ε₂ under 2, or under 5 if that zero is sharp. The strongest peak of energy loss can lie far higher. Over 8 eV ε₁ often grazes zero, so the plasmon can be many eV wide, and another zero could have counted. Its energy hasn't been tested against measurement."], "structure": {"cell": {"a": 3.426, "c": 13.61}, "sites": [["Y", "2g", 0, 0, 0.1233], ["Y", "2g", 0, 0, 0.3682], ["Ru", "1c", 0.5, 0.5, 0], ["Ru", "2h", 0.5, 0.5, 0.2513], ["Pd", "1d", 0.5, 0.5, 0.5]], "relaxed_in": "r²SCAN", "starting_structure": "a guess, made by putting other elements into another crystal's structure, and relaxing or resizing it with learned potentials"}, "values": {"unscreened_plasma_energy_of_free_electrons_eV": 5.16, "least_unscreened_plasma_energy_over_polarisations_eV": 4.91, "polarisation_of_plasmon_and_onset": "along c", "lowest_plasmon_eV": 11.45, "interband_onset_eV": null, "reflectance_percent": {"450 nm": 42, "550 nm": 43, "633 nm": 54, "650 nm": 56}, "permittivity_at_633_nm": {"ε1": -3.7, "ε2": 12}, "interband_ε2": {"0.5 eV": 47, "0.75 eV": 31, "1 eV": 29, "1.25 eV": 21, "1.5 eV": 17, "2 eV": 11, "3 eV": 11, "5 eV": 9.1}, "plasmonic_quality_−ε1/ε2_at_633_nm": 0.3, "colour_CIELAB": {"L*": 73, "a*": 6, "b*": 4, "C*": 7}, "sunlight_absorbed_by_an_opaque_piece_percent": 41, "daylight_through_a_10_nm_film_percent": 37, "width_of_hyperbolic_range_eV": 0.0, "absorption_of_a_small_sphere_in_water_um2_per_um3": {"400 to 700 nm": 20, "700 to 1350 nm": 6.3}, "mean_interband_ε2_from_800_to_2500_nm": 26}, "ground_state": {"method": "r²SCAN", "program": "dft", "energy_above_hull_meV_per_atom": 12, "magnetic_order": "none"}, "notes_on_the_results": {"notes": ["The free electrons' plasma energy is 5.16 eV (4.9 across c and 5.6 along c). The plasmon is given for light polarised along c, where the crystal conducts best. That polarisation's ε₁ first rises through zero at 2.20 eV, but with an ε₂ of 6.4 that is too damped to count as a plasmon. The lowest zero that is sharp, or has little loss, is the plasmon at 11.45 eV.", "Up to 8 eV, the mean ε₂ of the transitions between bands has a local peak of 14 at 4.3 eV. For light polarised along c, the ε₂ of the transitions between bands is already over 1 at 0.3 eV, the lowest energy that is looked at, so no onset is given. A clear window, in which it stays under 1 just above the plasmon, is looked for only where the plasmon lies under 5 eV.", "At 633 nm, depending on the polarisation, it reflects 53% across c and 57% along c, a contrast of 5 points by the unrounded values.", "Between 0.5 and 5 eV, a small sphere of it in water absorbs with its most prominent peak at 3.20 eV, where its cross-section for each volume is 26 μm² per μm³ and ε is 1.8 + 10i for the polarisation that absorbs most. By 5 eV that cross-section has risen further, to 60. The sphere's plasmon needs ε₁ near −3.5 and a small ε₂.", "From 2.20 eV to 2.55 eV, ε₁ is negative for one polarisation and positive for another. But to count as hyperbolic it has to be larger in size than ε₂ in both, and no such range is 0.05 eV wide. Within that stretch it comes nearest at 2.24 eV, where ε is −0.66 + 14i across c and 0.78 + 6.7i along c."]}, "run_times": {"this_property": ["r²SCAN single point with independent-particle optics (8 atoms, 392 k-points, 143 bands, k·p interpolation between the k-points): 2.4 min on 4 vCPUs (Intel Xeon)."]}}